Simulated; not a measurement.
{"material": "amorphous Mo₅₈N₂₄Si₁₂B₆", "nominal_atomic_percent": {"B": 6.0, "Mo": 58.0, "N": 24.0, "Si": 12.0}, "how_its_cells_were_made": "The learned potential PET-MAD-S 1.6 cooled 6 melts of about 100 atoms (starting temperature 3400 to 3700 K) at 94 to 100 K/ps, with its pressure corrected to DFT's, to 45% of their starting temperature, and then to 300 K in a few ps. VASP, in r²SCAN at one k-point, without spin, then relaxed each glass's atoms and volume at 0 K. Springs keep nitrogen atoms from pairing while a cell is hot, so a real melt might lose that nitrogen as gas. So fast a quench leaves more disorder than a real glass has, and the composition may really crystallise or unmix. A quench can leave far fewer Si–N bonds than a sputtered film has.", "cell": "Number 6 of 6. One cell's values scatter about the glass's.", "atoms_in_the_cell": {"B": 6, "Mo": 58, "N": 24, "Si": 12}, "structure": {"method": "A learned potential's quench, relaxed in r²SCAN by VASP.", "cubic_cell_side_angstrom": 10.815, "positions_angstrom": {"B": [[9.72, 7.79, 9.8], [10.13, 0.15, 3.43], [7.2, 9.82, 9.64], [4.52, 6.42, 8.21], [2.06, 8.08, 6.78], [7.03, 5.86, 8.95]], "Mo": [[2.06, 3.64, 5.62], [8.82, 6.6, 7.98], [10.02, 8.57, 3.24], [0.81, 4.49, 1.43], [7.88, 1.22, 9.79], [4.33, 8.48, 3.4], [2.61, 5.35, 7.8], [4.95, 1.76, 10.25], [8.36, 6.13, 2.17], [3.48, 9.39, 0.84], [8.95, 2.14, 4.09], [7.24, 4.3, 3.92], [6.07, 8.13, 8.23], [3.64, 1.24, 5.02], [5.9, 0.16, 3.72], [0.59, 0.53, 5.27], [7.58, 7.69, 10.5], [5.14, 4.33, 8.95], [7.08, 2.25, 1.78], [3.18, 8.1, 8.93], [2.37, 0.27, 9.96], [6.04, 8.87, 5.38], [9.17, 9.65, 0.47], [9.88, 1.66, 1.58], [5.29, 5.59, 1.91], [7.93, 3.75, 8.36], [1.38, 1.96, 7.76], [0.54, 7.15, 8.33], [6.38, 5.75, 6.71], [3.95, 2.67, 7.35], [1.18, 7.11, 1.69], [7.28, 4.58, 0.02], [3.55, 1.18, 2.31], [6.33, 10.32, 0.86], [9.17, 9.5, 8.51], [0.8, 8.99, 10.33], [10.62, 4.4, 7.56], [1.16, 10.57, 2.11], [3.56, 3.62, 1.54], [6.39, 2.16, 5.81], [1.3, 2.46, 3.37], [8.64, 10.29, 5.07], [3.19, 5.87, 10.62], [10.11, 3.01, 9.91], [1.17, 9.93, 7.72], [9.63, 5.73, 10.51], [10.48, 8.36, 6.09], [3.87, 9.85, 6.9], [8.35, 6.83, 4.81], [10.29, 4.78, 4.2], [7.44, 8.38, 2.82], [2.52, 5.76, 3.83], [2.57, 3.28, 9.91], [4.64, 4.12, 4.86], [9.48, 1.25, 7.43], [1.88, 8.04, 4.34], [6.45, 10.8, 7.64], [3.98, 7.17, 6.09]], "N": [[4.85, 1.01, 6.75], [5.09, 2.29, 1.37], [10.31, 6.94, 4.57], [6.85, 2.21, 3.89], [10.27, 6.1, 1.65], [2.66, 5.55, 1.79], [7.0, 4.53, 1.98], [10.36, 3.29, 2.79], [2.44, 8.83, 2.57], [10.21, 10.34, 6.55], [2.08, 0.57, 3.73], [5.47, 3.9, 6.75], [3.25, 1.66, 8.88], [2.4, 7.8, 0.09], [6.82, 0.02, 5.58], [7.56, 1.78, 7.71], [6.51, 2.99, 9.7], [8.5, 2.67, 0.45], [3.35, 2.92, 3.71], [4.71, 10.34, 2.19], [2.26, 0.39, 6.55], [4.32, 10.02, 4.8], [3.27, 5.26, 5.77], [0.05, 8.93, 1.46]], "Si": [[5.46, 6.46, 10.2], [8.23, 10.8, 2.52], [0.83, 6.1, 5.87], [4.84, 10.04, 9.51], [5.53, 7.94, 1.22], [5.76, 6.51, 4.24], [8.6, 4.57, 6.08], [10.58, 0.52, 9.73], [1.43, 1.93, 0.8], [0.94, 5.02, 9.69], [7.98, 8.36, 6.67], [10.58, 2.78, 5.77]]}}, "density": {"method": "The volume that VASP's r²SCAN gave after the learned potential's quench.", "known_error": "Against 31 measured amorphous metals it was 3% high on average, and its root-mean-square error in a change was 9%.", "g_per_cm3": 8.27}, "resistivity": {"method": "Calculated by the Kubo–Greenwood formula, in r²SCAN without spin, by our plane-wave PAW DFT code, at 500 eV on a shifted 3×3×3 mesh. The formula's delta function is broadened to a half-width of 0.1 eV at 1/e of its height. The conductivity is averaged over the axes. The structure is VASP's relaxed one, with no thermal motion, so the temperature enters only by the Fermi function. Spin–orbit coupling, localisation beyond the cell, and a real sample's impurities, voids and surfaces are left out.", "known_error": "It narrowly missed our bar on 93 measured amorphous metals with under 40% of Mn, Fe and Co. It was about 10% low on average, and the root-mean-square error of the logarithm was 26% (32% among films), against 53% for one constant. By a split made afterwards, the 71 that are based on transition metals give 21% against 28%, with 83% of clearly different pairs in the right order, where our bar is 85%. All ten that measure over 300 µΩ cm came out at 0.4 to 0.7 of that. Only one of the 93 held nitrogen, and none was a boride or phosphide of an early transition metal.", "at_300_k_microohm_cm": 180.0, "at_other_broadenings_microohm_cm": {"0.05 eV": 188.0, "0.2 eV": 177.0, "0.4 eV": 170.0}, "notes_on_the_results": {"cautions": ["Among the checked alloys that were calculated at 100 to 200 µΩ cm, one constant did as well as this method (22%), so a small difference from another such alloy may not be real."]}}, "density_of_states": {"method": "Our sums over the same levels, in r²SCAN without spin, by our plane-wave PAW DFT code, each broadened by exp(−x²/s²) with s = 0.15 eV, and counting both spins.", "known_error": "It wasn't checked against measurements. A measured Sommerfeld coefficient is larger than the bare one, by the electrons' coupling to vibrations and spins.", "at_the_fermi_level_per_ev_and_atom": 0.51}, "run_times": ["r²SCAN ground state and Kubo–Greenwood sums in our DFT code (100 atoms): 144 s on 16 vCPUs (AMD EPYC)."]}